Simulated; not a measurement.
{"formula": "LiPdAlF6", "space_group": "P-31c", "property": "lattice thermal conductivity", "of": {"temperature_K": 600}, "method": {"name": "the phonons' Boltzmann equation with three-phonon, four-phonon and isotope scattering but none by spins, and wave-like tunnelling between branches, on forces from r²SCAN", "program": "The DFT code, phono3py 4.13 and FourPhonon 1.3, with our own scripts for the force constants", "known_error": "In our test of r²SCAN near 300 K on 7 crystals with such strongly damped phonons, it was typically a factor of 1.4 from the measured value, and mostly too low. None of those was a metal or a magnet, or held hydrogen."}, "notes": ["The crystal is taken as perfectly ordered, and any mixing of its elements on one kind of site, as in a solid solution, would usually lower the conductivity, and greatly if their masses differ widely.", "The conductivity is a mean over directions, for the perfect lattice as it is at 0 K, whether or not that survives to this temperature.", "The force constants were fitted to the forces in 78 randomly displaced supercells, with Born charges found by perturbation theory with PBEsol+U, on the crystal as relaxed in that, with a U of 3.5 eV on Pd.", "The forces are those of the antiferromagnetic state that was calculated, at 0 K. Heat that the spins carry is left out, and so is their scattering of phonons. That scattering would lower the lattice's part, above all where the spins are disordered. In our test at 300 K, MnF₂, MnO and MnTe, and NiO and Fe₂O₃ with a U, came out at 0.7 to 1.4 times their measured conductivities, but Cr₂O₃ at 3.4 times.", "The strongest bonds set the cubic forces' share, which says little of a loosely held atom.", "The carriers' medians are weighted by the heat that each mode carries, and that of the free path needn't be the product of the other two. These medians follow whichever modes still carry the heat, so more scattering can raise them.", "Branches are counted from the lowest at each wavevector.", "The phonons' mesh has 405 wavevectors, and a listed mode's share of the heat is that of all its equivalent wavevectors together. The modes nearest Γ also stand for the longer waves that the mesh misses, so their shares, and those of the lowest frequencies, depend on the mesh.", "Tunnelling between branches is in the conductivity, and is left out of the shares of the heat and of the medians.", "The heat capacity and the diffusivity too are the vibrations' alone.", "Wavevectors q are in the reciprocal axes of the conventional cell.", "The remaining notes are on the crystal's structure and ground state.", "r²SCAN can choose the wrong magnetic order, or give one to a crystal that really has none."], "caution": "Some of these results are doubtful; see the notes after them.", "structure": {"cell": {"a": 4.974, "c": 9.133}, "sites": [["Li", "2c", "1/3", "2/3", 0.25], ["Pd", "2b", 0, 0, 0], ["Al", "2d", "2/3", "1/3", 0.25], ["F", "12i", 0.0265, 0.372, 0.639]], "relaxed_in": "r²SCAN", "starting_structure": "a calculated one from the Materials Project"}, "values": {"conductivity_W_per_m_K": 3.2, "conductivity_by_axis_W_per_m_K": {"a": 3.2, "b": 3.2, "c": 3.1}, "isotopically_pure_conductivity_W_per_m_K": 3.2, "conductivity_in_100_nm_grains_W_per_m_K": 2.7, "conductivity_by_axis_within_one_100_nm_grain_W_per_m_K": {"a": 2.7, "b": 2.7, "c": 2.7}, "frequency_below_which_heat_is_carried_in_100_nm_grains_cm-1": {"50%": 73, "90%": 158}, "percent_of_heat_by_the_lowest_three_branches_in_100_nm_grains": 69, "lattice_thermal_diffusivity_mm2_per_s": 0.88, "isochoric_heat_capacity_MJ_per_m3_K": 3.58, "heat_carriers": {"median_free_path_nm": 13, "median_speed_km_per_s": 3.2, "median_lifetime_ps": 3.4, "percent_of_heat_capacity_that_carries_half_the_heat": 0.82}, "frequency_below_which_heat_is_carried_cm-1": {"50%": 68, "90%": 139}, "percent_of_heat_by_frequency_cm-1": {"0 to 50": 35, "50 to 100": 42, "100 to 150": 13, "150 to 200": 3, "200 to 250": 1, "250 to 300": 1, "over 300": 5}, "percent_of_heat_by_branch": {"1": 26, "2": 26, "3": 22, "4": 8, "5": 5, "6": 2, "7 to 54": 12}, "modes_that_carry_the_most_heat": [{"branch": 2, "at": "q = (1/9, 0, 1/5)", "equivalent_wavevectors": 12, "frequency_cm-1": 37, "speed_km_per_s": 4.2, "lifetime_ps": 10.0, "percent_of_heat": 6.6}, {"branch": 3, "at": "q = (1/9, 0, 0)", "equivalent_wavevectors": 6, "frequency_cm-1": 49, "speed_km_per_s": 5.5, "lifetime_ps": 7.8, "percent_of_heat": 5.5}, {"branch": 1, "at": "q = (1/9, 0, 1/5)", "equivalent_wavevectors": 12, "frequency_cm-1": 31, "speed_km_per_s": 3.0, "lifetime_ps": 14, "percent_of_heat": 5.0}, {"branch": 2, "at": "q = (1/9, 0, 0)", "equivalent_wavevectors": 6, "frequency_cm-1": 35, "speed_km_per_s": 4.0, "lifetime_ps": 12, "percent_of_heat": 4.5}, {"branch": 3, "at": "q = (1/9, 0, 1/5)", "equivalent_wavevectors": 12, "frequency_cm-1": 68, "speed_km_per_s": 5.7, "lifetime_ps": 3.4, "percent_of_heat": 4.3}, {"branch": 3, "at": "q = (0, 0, 1/5)", "equivalent_wavevectors": 2, "frequency_cm-1": 38, "speed_km_per_s": 5.2, "lifetime_ps": 16, "percent_of_heat": 3.0}, {"branch": 1, "at": "q = (1/9, 0, 0)", "equivalent_wavevectors": 6, "frequency_cm-1": 22, "speed_km_per_s": 2.6, "lifetime_ps": 18, "percent_of_heat": 2.7}, {"branch": 1, "at": "q = (1/9, 0, 2/5)", "equivalent_wavevectors": 12, "frequency_cm-1": 46, "speed_km_per_s": 3.0, "lifetime_ps": 7.3, "percent_of_heat": 2.0}], "heat_capacity_weighted_anharmonic_linewidth_percent_of_frequency": 7.3, "cubic_forces_at_classical_thermal_displacements_percent_of_harmonic": 26, "four_phonon_percent_of_heat_carrying_phonons_scattering": 11, "tunnelling_percent_of_conductivity": 19}, "ground_state": {"method": "r²SCAN", "program": "dft", "energy_above_hull_meV_per_atom": 0, "magnetic_order": "antiferromagnetic"}, "notes_on_the_results": {"notes": ["The conductivity would be 11% higher without four-phonon scattering, and unchanged in the relaxation-time approximation.", "Our own correction for the longest sound waves, which phono3py's mesh samples poorly, gives 12% of the conductivity.", "The grains' walls are taken to scatter every phonon. The conductivity in grains includes 0.61 W/(m K) of tunnelling, which was calculated again with the walls' scattering added to the modes' widths. The values by axis within one grain include tunnelling.", "Tunnelling isn't calculated again for the mean values without four-phonon scattering and with one isotope of each element, but is held at 0.61 W/(m K).", "By the fitted force constants, the lowest optical mode at Γ is 120 cm⁻¹, moving the atoms mostly perpendicular to c, with 59% of its kinetic energy on Pd and 41% on F; and the lowest mode of the waves that double the cell, at A, is 66 cm⁻¹, moving the atoms mostly perpendicular to c, with 47% of its kinetic energy on F and 40% on Pd. A mode can be low because its atoms are heavy, so these shares needn't show which atom is held most loosely.", "At 600 K its phonons are strongly damped. Heat then also shifts their frequencies, which is left out, and can change the value by a third or more.", "A separate calculation of its harmonic spectrum, by frozen waves, found no imaginary mode at its own wavevectors.", "The remaining notes are on the crystal's structure and ground state.", "Without a U, the gap in r²SCAN of a compound with moments on an open d shell can be several times too narrow."]}, "run_times": {"this_property": ["Drawing of randomly displaced supercells: 2 s on 4 vCPUs (AMD EPYC).", "r²SCAN single point, 82 runs (spin-polarised): from 9 s (54 atoms, 6 k-points) to 26 s (90 atoms, 2×2×2 k-mesh) on 16 vCPUs (AMD EPYC), summing to 22 min.", "PBEsol+U single point (18 atoms, 75 k-points, spin-polarised): 10 s on 4 vCPUs (AMD EPYC).", "PBEsol+U single point (18 atoms, 256 k-points, spin-polarised): 11 s on 16 vCPUs (AMD EPYC).", "PBEsol+U relaxation (18 atoms, 75 k-points, spin-polarised, 5 steps): 10 s on 16 vCPUs (AMD EPYC).", "PBEsol+U single point with band energies, 3 runs (18 atoms, 256 k-points, spin-polarised): from 10 s (bands at 38 k-points) to 12 s (bands at 72 k-points) on 16 vCPUs (AMD EPYC), summing to 32 s.", "PBEsol+U DFPT permittivity and Born charges with their ground state (18 atoms, 75 k-points, further k-points of its own for the field's response, spin-polarised): 20 s on 16 vCPUs (AMD EPYC).", "phono3py and FourPhonon, phonon Boltzmann transport with three-phonon scattering and randomly sampled four-phonon processes, after a fit of force constants to given forces (18 atoms, 405 three-phonon q-points): 4.7 min on 16 vCPUs (AMD EPYC).", "Together these used 7.5 vCPU-hours."]}}